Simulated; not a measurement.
{"property": "capture of carriers at a defect's level", "host": "crystalline InGaZnO₄, with Ga and Zn ordered in rows", "formula": "InGaZnO4", "space_group": "P2/m", "defect": "Hf on a site of In next to Li on a site of Zn", "symbol": "Hf_In–Li_Zn", "level": "(+1/0)", "lies_on": "site 1 of In's 2 kinds (6 O at a mean 2.19 Å in the crystal)", "method": "Every value is calculated by DFT, and not measured, in our plane-wave PAW DFT code. Each is under its method's name: the screened hybrid HSE06; DD-r²SCAN, which is r²SCAN with a share of 1/ε∞ = 0.247 of unscreened exact exchange; the middle-range hybrid HISS; or plain r²SCAN, whose gap is too narrow. The cell has 168 sites, on r²SCAN's lattice, with one mean-value k-point and smooth cutoffs centred on 510 eV (HSE06 and HISS) and 540 eV (DD-r²SCAN and r²SCAN). Each charge's start came from a search of many sites, shapes and spins in r²SCAN and HSE06, on an earlier build. HSE06 relaxed those starts. To find two states that a downhill path joins, one charge's structure is then given the other charge and relaxed. Each method relaxed both states at those spins, and followed each along the line through the minima, with closed shells kept unpolarised. Lower electronic states were searched for at both minima's structures, and not at the other points. The points take a looser SCF tolerance than the default, which moved a test's energy by under 0.2 meV. Where the carrier leaves its orbital on the defect, the difference of the two curves is extended as a straight line. Levels have Kumagai and Oba's correction (Phys. Rev. B 89, 195205), and count from that method's own band edges. The ions beyond the cell are added, as a second vibration that a point charge displaces, to the relaxation energies, Huang–Rhys factors, light, barriers and cross-sections. Cross-sections follow Alkauskas, Yan and Van de Walle (Phys. Rev. B 90, 075202), on each method's anharmonic curves. All take HSE06's electron–phonon coupling with the bands within 26 meV of the edge, uncorrected for the cell's charge, and a point charge's Sommerfeld factor at HSE06's harmonic mean mass. That analysis is by our own code. There is no spin–orbit coupling, dispersion term, vibrational entropy or narrowing of the gap by vibrations.", "lab_check": {"result": "This kind missed most of the marks that were set before it was compared with measurements. Only its levels passed. The figures are HSE06's, mostly for Si, Ge and GaN, and no gate oxide or silicon nitride was checked.", "levels": "Passed in HSE06 and DD-r²SCAN, and missed in the other two. 55 of 57 were found, and missed by 0.13 eV on average (10% of the gap), and by up to 0.67. DD-r²SCAN's missed by 0.13, HISS's by 0.18 and r²SCAN's by 0.28. Differences within a host missed by 0.14 eV, which is 90% of their mean size, though those over 0.2 eV had the right sign in 93% of pairs. The only three in oxides (Ga₂O₃ and ZnO) were all about 0.4 eV too shallow (34 to 71% of their depth). HSE06's gaps of GaN and AlN are 8% too narrow, and the other hybrids' 5 to 16% too wide. Oxides' gaps may be further off.", "relaxation_energies": "Missed. 20 were too large by 0.17 eV on average (53% of the measured mean), as an offset and not a factor, and the other hybrids' were larger still. In GaN about 0.07 eV of that comes from how the measured ones are defined. Changes within a host were good to 28%, and those over 0.1 eV had the right sign in 96% of pairs. Ten phonon energies were 37% too low, largely as they leave out the ions beyond the cell.", "light": "Missed. All 16 energies were too low, by 0.45 eV on average (17%; DD-r²SCAN's missed by 12% and HISS's by 11%) and by up to 1.3 in ZnO, though changes over 0.2 eV within a host all had the right sign. Ten widths in GaN were within 11% on average, but their order was unreliable.", "cross_sections": "Missed badly. 30 of 44 got a value. The 16 that release under three times their relaxation energy were off by a median factor of 10, and by up to 10⁵. The other 14 were off by a median factor of about 6,000, and by up to 10¹⁰ or more, nearly all too low, as were all 7 at attractive centres.", "barriers": "Missed. The cross-sections' own had a value for only 11, which missed by 0.02 eV on average, or as much as their size. Of the 16 classical barriers on the curves, 8 were under 0.1 eV, and the rest were 0.12 to 2.3 eV. So a high barrier or a small cross-section here doesn't show that the real capture is slow."}, "known_error": "A random sample, of 69 levels of 25 defects, was repeated in HSE06 in a cell about twice as large, at one k-point. In gaps over 2 eV the levels moved by 0.3% of the gap on average, the relaxation energies by 1.5% of their mean and the barriers by 5% of theirs. In narrower gaps those were 1.3%, 7% and 27%, the last mostly in a few cases. Cross-sections typically moved under twofold, but at worst by over 10⁵ (in Ge). By the later, fuller set of those repeats, about one in nine distances between the minima, and one in seven Huang–Rhys factors, moved by 10% or more. Searching 26 crossings in all coordinates changed their barriers by about 20% of their mean, and lowered 5 by over 0.1 eV. In a small cell, VASP's HSE06 repeated 172 sums of the two relaxation energies to 0.3% of their mean in the wider gaps, and to 0.5% in the narrower. In one more it ended in another electronic state, and was 55% higher. A barrier that rests on an extended curve is rough. Searching 61 defects again, with three times the random moves, found a lower state at 7 of their 183 stable charges (4%).", "definitions": "Q is the mass-weighted distance along the straight line from the higher charge's minimum (x = 0) to the lower's (x = 1). A charge's relaxation energy is its energy at the other's structure above its own minimum. Its phonon energy is from the cell's curvature along Q about that minimum, and its Huang–Rhys factor counts the phonons in its relaxation. A barrier on the curves is the least classical energy at which the two states meet, with the carrier at its band's edge. Tunnelling or a crossing off the line can make a real activation energy far lower, and a repulsive centre's field adds to it. Marcus's is (released − λ)²/4λ, for the mean relaxation energy λ, where the two are within twofold. A capture is inverted if it releases more than the final charge's relaxation energy. Light's energies are vertical ones, between the level and that band's edge. They're given where they lie in the gap and both charges keep the carrier on the defect, and don't show that it glows. A width is at half height, for a Gaussian. It takes one vibration along the line for all those in the cell, and so is narrower than they would give wherever soft and stiff ones both take part. A cross-section is for direct capture by many phonons alone, into one final structure, and is the coefficient over √(3kT/m), with the density-of-states mass. It leaves out capture through excited or hydrogen-like states, other vibrations, Auger capture and light, so a real one can be far larger. The carrier is taken to be in its band, though many oxides trap holes by themselves. A host's atom between the sites, with an empty site beside it, has sometimes just swung aside by about 1 Å, with its bonds whole. A small v is a vacancy.", "notes_with_values_in_HSE06_unless_they_name_another_method": ["Some of these results are doubtful; see the notes after them."], "band_gap_eV": {"HSE06": 3.02, "DD-r²SCAN": 4.08, "HISS": 4.04, "r²SCAN": 1.79}, "level_above_valence_band_eV": {"HSE06": 0.26, "DD-r²SCAN": 0.89, "HISS": 0.77}, "distance_between_the_minima_u½Å": {"HSE06": 2.75, "DD-r²SCAN": 2.99, "HISS": 3.03}, "longest_move_of_an_atom_Å": {"HSE06": 0.16, "DD-r²SCAN": 0.17, "HISS": 0.17}, "part_of_each_relaxation_energy_from_ions_beyond_the_cell_eV": 0.26, "states": [{"charge": 1, "net_spin_μB": 1, "structure_in_HSE06": "One Li lies on a 5-fold site of Zn, with 5 O at 1.92 to 2.23 Å. One Hf lies 0.48 Å from a 6-fold site of In, with 7 O at 2.05 to 2.36 Å. Those two atoms are 3.14 Å apart.", "relaxation_is_a_rough_one_from_an_extended_curve_in": "HSE06, DD-r²SCAN and HISS", "relaxation_energy_eV": {"HSE06": 0.73, "DD-r²SCAN": 1.06, "HISS": 1.2}, "phonon_energy_meV": {"HSE06": 27, "DD-r²SCAN": 29, "HISS": 31}, "Huang_Rhys_factor": {"HSE06": 21.0, "DD-r²SCAN": 31.0, "HISS": 35.0}}, {"charge": 0, "net_spin_μB": 0, "structure_in_HSE06": "One Li lies on a 5-fold site of Zn, with 5 O at 1.97 to 2.29 Å. One Hf lies 0.48 Å from a 6-fold site of In, with 7 O at 2.04 to 2.36 Å. Those two atoms are 3.17 Å apart.", "relaxation_energy_eV": {"HSE06": 1.19, "DD-r²SCAN": 1.35, "HISS": 1.43}, "phonon_energy_meV": {"HSE06": 33, "DD-r²SCAN": 33, "HISS": 34}, "Huang_Rhys_factor": {"HSE06": 32.0, "DD-r²SCAN": 36.0, "HISS": 38.0}}], "electron_capture": {"reaction": "Hf_In–Li_Zn(+1) + e⁻ → Hf_In–Li_Zn(0)", "centre": "attractive", "energy_released_eV": {"HSE06": 2.76, "DD-r²SCAN": 3.19, "HISS": 3.27}, "Marcus's_barrier_eV": {"HSE06": 0.85, "DD-r²SCAN": 0.82, "HISS": 0.73}, "emitted_light_eV": {"HSE06": 1.57, "DD-r²SCAN": 1.84, "HISS": 1.84}, "its_width_at_0_K_eV": {"HSE06": 0.53, "DD-r²SCAN": 0.54, "HISS": 0.56}, "doubts_on_the_cross_section": "An attractive centre often captures much faster through its hydrogen-like states.", "direct_multiphonon_cross_section_at_300_K_cm²": {"HSE06": 4.7e-21, "DD-r²SCAN": 1e-22, "HISS": 1.5e-22}, "its_range_among_the_hybrids_in_decades": 1.7, "in_HSE06": {"coupling_eV_per_u½Å": 0.0086, "coupling_taken_at": "Hf_In–Li_Zn(+1)", "Sommerfeld_factor_at_300_K": 6.9, "coefficient_at_300_K_cm³_per_s": 1.1e-13, "cross_section_cm²": {"150 K": 2.2e-22, "450 K": 5.2e-20}, "its_activation_energy_near_300_K_eV": 0.15}}, "hole_capture": {"reaction": "Hf_In–Li_Zn(0) + h⁺ → Hf_In–Li_Zn(+1)", "centre": "neutral", "energy_released_eV": {"HSE06": 0.26, "DD-r²SCAN": 0.89, "HISS": 0.77}, "barrier_rests_on_an_extended_curve_in": "DD-r²SCAN and HISS", "barrier_on_the_curves_eV": {"DD-r²SCAN": 0.01, "HISS": 0.05}, "Marcus's_barrier_eV": {"HSE06": 0.13, "DD-r²SCAN": 0.02, "HISS": 0.06}, "absorbed_light_that_frees_the_carrier_eV": {"HSE06": 1.45, "DD-r²SCAN": 2.24, "HISS": 2.2}, "direct_multiphonon_cross_section_at_300_K_cm²": {"HSE06": 4.8e-16, "DD-r²SCAN": 1.9e-14, "HISS": 4.2e-15}, "its_range_among_the_hybrids_in_decades": 1.6, "in_HSE06": {"coupling_eV_per_u½Å": 0.027, "coupling_taken_at": "Hf_In–Li_Zn(+1)", "Sommerfeld_factor_at_300_K": 1.0, "coefficient_at_300_K_cm³_per_s": 3.9e-09, "cross_section_cm²": {"150 K": 1.2e-16, "450 K": 9.4e-16}, "its_activation_energy_near_300_K_eV": 0.05}}, "agreement_between_methods": {"the_level_lies": {"in the gap's lower half": "HSE06, DD-r²SCAN and HISS"}, "the_lower_barrier_on_the_curves_is": {"the hole's": "HSE06, DD-r²SCAN and HISS"}, "the_electron's_capture_is": {"inverted": "HSE06, DD-r²SCAN and HISS"}, "the_hole's_capture_is": {"not inverted": "HSE06, DD-r²SCAN and HISS"}, "range_of_λ_among_the_hybrids_as_percent_of_its_mean": 31}, "atoms_in_HSE06": {"orbital_that_takes_the_carrier": "By Löwdin's projections at x = 0.5 and one k-point, which can make like atoms differ, it has 59% on O6 (mostly p), 6% on O11 (mostly p) and 5% on O12 (mostly p), and 5% on the half of the atoms that is furthest from the defect.", "bonds_and_near_distances_that_change_most_Å_from_+1_to_0": ["Zn1–O6 2.527 → 2.249", "O6–Li1 2.146 → 2.021", "Ga1–O6 1.971 → 1.864", "Ga2–O6 1.970 → 1.863", "Zn1–O13 1.934 → 2.032", "Ga2–O12 2.108 → 2.191"], "columns": "atom | place at x = 0, in Å from the defect's middle | move to x = 1, in Å | moments at x = 0 and 1, in μB | Bader charges likewise", "nearest_atoms": ["Li1 | -0.79 0.49 1.26 | -0.10 -0.06 -0.01 | 0.00 0.00 | 0.90 0.90", "Hf1 | 0.79 -0.49 -1.26 | 0.00 0.00 0.00 | 0.00 0.00 | 2.77 2.76", "O1 | -0.79 2.38 1.65 | -0.01 -0.01 0.00 | 0.00 0.00 | -1.37 -1.37", "O2 | 0.88 -0.48 0.96 | 0.00 0.00 0.00 | 0.00 0.00 | -1.38 -1.38", "O3 | -0.97 0.42 -0.71 | 0.02 0.01 -0.02 | 0.03 0.00 | -1.35 -1.35", "O4 | 0.73 -2.51 -0.74 | 0.00 0.00 -0.01 | 0.00 0.00 | -1.34 -1.34", "O5 | 2.55 0.51 -0.66 | 0.00 0.00 0.00 | 0.00 0.00 | -1.35 -1.36", "O6 | -2.63 -0.60 1.41 | 0.02 0.01 0.12 | 0.76 0.00 | -0.85 -1.37", "O7 | 0.80 1.26 -2.61 | 0.01 0.00 -0.01 | 0.00 0.00 | -1.34 -1.35", "O8 | 2.33 -1.39 -2.60 | 0.01 0.00 -0.01 | 0.00 0.00 | -1.34 -1.34", "O9 | -0.76 0.41 3.50 | 0.03 0.02 0.04 | 0.01 0.00 | -1.34 -1.35", "O10 | -0.78 -1.44 -2.76 | -0.01 0.00 0.00 | 0.00 0.00 | -1.36 -1.36", "Zn1 | -2.47 -0.51 3.93 | -0.02 -0.01 -0.15 | 0.02 0.00 | 1.34 1.36", "Ga1 | -4.29 0.46 1.28 | 0.10 -0.07 0.02 | 0.00 0.00 | 1.99 1.99", "Ga2 | -2.56 -2.56 1.28 | -0.01 0.13 0.02 | 0.00 0.00 | 1.99 1.99", "O11 | -4.16 0.36 3.38 | -0.07 0.04 0.10 | 0.04 0.00 | -1.31 -1.34", "O12 | -2.58 -2.40 3.38 | 0.00 -0.08 0.10 | 0.04 0.00 | -1.31 -1.34", "O13 | -2.47 -0.50 5.86 | 0.00 0.00 -0.06 | 0.00 0.00 | -1.31 -1.31"]}, "curves_in_HSE06": {"columns": "x | Q in u½Å | the cell's energy in eV above its own minimum, of Hf_In–Li_Zn(+1) | of Hf_In–Li_Zn(0). Brackets mark a point that the curve leaves out, as one charge's electrons are changing their state there or before it, and a dash one that wasn't obtained.", "points": ["-1.85 | -5.08 | 2.598 | 6.497", "-1.36 | -3.74 | 1.401 | 4.686", "-0.91 | -2.49 | 0.608 | 3.158", "-0.47 | -1.30 | 0.162 | 1.949", "0.00 | 0.00 | 0.000 | 0.930", "0.25 | 0.69 | 0.040 | 0.533", "0.50 | 1.37 | 0.148 | 0.242", "0.75 | 2.06 | 0.282 | 0.062", "1.00 | 2.75 | (0.370) | 0.000", "1.38 | 3.79 | (0.528) | 0.149", "1.75 | 4.82 | (0.972) | 0.614", "2.12 | 5.83 | – | 1.418", "2.49 | 6.85 | – | 2.626"]}, "host_crystal": {"primitive_cell_Å": ["6.6346 0.0248 0.0275", "-1.6479 2.8543 0.0000", "1.6985 0.9806 8.6074"], "supercell_matrix": [[-2, -3, 1], [0, 3, -1], [-1, -3, -1]], "nearest_image_Å": 13.2, "means_over_directions_in_r²SCAN": {"optical_permittivity": 4.05, "static_permittivity": 11.9, "mean_longitudinal_optical_phonon_meV": 70}, "masses_of_one_band_and_valley_in_HSE06": {"electron": {"density_of_states": 0.25, "harmonic_mean": 0.25}, "hole": {"density_of_states": 2.1, "harmonic_mean": 1.7}}}, "notes_on_the_results": {"notes_with_values_in_HSE06_unless_they_name_another_method": ["This Hf_In–Li_Zn(+1) lies 0.10 eV above the lowest that was found at that charge, and so is metastable. The level between the two charges' lowest states is at 0.36 eV from the valence band's edge.", "In r²SCAN a carrier spread over the cell on relaxing, so there are no values."]}, "run_times": ["HSE06 relaxation and search for lower electronic states in our DFT code, 3 runs (168 atoms): 32 to 34 s each on one H100.", "HSE06 in our DFT code: both charges' relaxations, the points of both curves, and the searches for lower electronic states (168 atoms): 233 s on one H100.", "HSE06 relaxation of the perfect supercell, and band edges in the primitive cell, in our DFT code (168 atoms): 20 s on one H200.", "HSE06 electron–phonon couplings with the band edges in our DFT code (168 atoms): 121 s on one H100.", "DD-r²SCAN in our DFT code: both charges' relaxations, the points of both curves, and the searches for lower electronic states (168 atoms): 324 s on one H100.", "DD-r²SCAN relaxation of the perfect supercell, and band edges in the primitive cell, in our DFT code (168 atoms): 27 s on one H200.", "HISS in our DFT code: both charges' relaxations, the points of both curves, and the searches for lower electronic states (168 atoms): 373 s on one H100.", "HISS relaxation of the perfect supercell, and band edges in the primitive cell, in our DFT code (168 atoms): 41 s on one H200.", "r²SCAN in our DFT code: both charges' relaxations, the points of both curves, and the searches for lower electronic states (168 atoms): 1,217 s on 32 vCPUs (AMD EPYC 9755).", "r²SCAN relaxation of the perfect supercell, and band edges in the primitive cell, in our DFT code (168 atoms): 18 s on 32 vCPUs (AMD EPYC)."]}